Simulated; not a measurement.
{"formula": "Ni3PdGa3Al", "space_group": "R3", "property": "plasma frequency and Fermi velocity", "method": {"name": "r²SCAN", "program": "The DFT code and BoltzTraP2 26.3.1", "known_error": "In our tests on 28 metals, its plasma frequencies missed the measured ones by 13% in the median and were mostly too high, most of all in the magnets Fe and FeSn, at 1.7 and 2.6 times the measured."}, "notes": ["BoltzTraP2 interpolated the bands from 926 irreducible k-points. The sums over the Fermi surface are at 300 K, without spin–orbit coupling. The plasma frequency is Drude's, unscreened. All electrons are taken to have one mean free path λ, which isn't calculated. Correlations that make electrons heavier are left out."], "structure": {"cell": {"a": 6.59, "c": 8.19}, "sites": [["Ni", "9b", 0.0249, 0.764, 0], ["Pd", "3a", 0, 0, 0.5225], ["Ga", "9b", 0.101, 0.401, 0.4394], ["Al", "3a", 0, 0, 0.2196]], "relaxed_in": "r²SCAN", "starting_structure": "a calculated one, made by putting other elements into a structure from the Materials Project or the Crystallography Open Database and relaxing it with the learned potential PET-OMat"}, "values": {"plasma_frequency_eV": 3.42, "rms_fermi_velocity_1e5_m_per_s": 4.44, "resistivity_times_mean_free_path_1e-16_ohm_m2": 19.3, "lowest_plasma_frequency_eV": 3.17, "highest_plasma_frequency_eV": 3.53, "resistivity_times_mean_free_path_along_best_axis_1e-16_ohm_m2": 18.2, "resistivity_times_mean_free_path_along_worst_axis_1e-16_ohm_m2": 22.0}, "ground_state": {"method": "r²SCAN", "program": "dft", "energy_above_hull_meV_per_atom": 41, "magnetic_order": "none"}, "notes_on_the_results": {"notes": ["The plasma frequency is 3.53 eV in the ab plane and 3.17 along c, with a root mean square of 3.42. On their own k-mesh, these sums have 0.29 states per eV and atom at the Fermi level.", "The resistivity times λ is 18.2 × 10⁻¹⁶ Ω m² in the ab plane and 22.0 along c, with a harmonic mean of 19.3."]}, "run_times": {"this_property": ["r²SCAN single point with band energies (8 atoms, 432 k-points, bands at 120 k-points): 27 s on 4 vCPUs (AMD EPYC).", "r²SCAN single point with band energies, 4 runs (8 atoms, 432 k-points): from 14 s (bands at 342 k-points) to 22 s (bands at 926 k-points) on 16 vCPUs (AMD EPYC), summing to 71 s.", "BoltzTraP2, band interpolation and Boltzmann transport, 3 runs (8 atoms, 4 bands): from 4 s (120 irreducible k-points) to 5 s (926 irreducible k-points) on 4 vCPUs (AMD EPYC), summing to 13 s.", "Together these used 22 vCPU-minutes."]}}